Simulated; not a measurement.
{"formula": "PuRhPdAu", "space_group": "Pmmm", "property": "orbital make-up of the electronic states", "method": {"name": "r²SCAN, with Löwdin's projections of the states", "program": "our DFT code", "known_error": "In our tests on 61 crystals, our DFT code and VASP agreed within 0.05 eV on a centre and 1 point on a share nine times in ten, but another choice of orbitals often changes a share by 10 to 60% of itself, and typically moves a centre by 0.1 eV, or by 0.3 for an early metal's d and 0.7 for a metal's p."}, "notes": ["Our DFT code projects the states on free atoms' orbitals, made orthogonal by Löwdin's method, and our own script averages over energy, so counts and shares are approximate.", "A shell's centre is the mean energy of the middle 80% of its filled states, over all its element's atoms, and its marks are the means around their 10% and 90% points. Its count includes its share of the bonds, so a formally empty shell has one too.", "Energies are from the Fermi level, and states are counted down to −12 eV, or −17 for Pu 6d. A shell may have gaps between its marks, so its centre is a mean and needn't be a level. Weight in a distant band can pull a mark far out, and the centre too.", "In reality the 5f states of Pu are much changed by spin–orbit coupling and by correlation, which are left out, so their figures are only a rough guide.", "Densities of states are of both spins, and are converged to about 5%, except beside narrow peaks and in dips. Those at the Fermi level are averaged over about 0.1 eV, so beside a steep edge they take in its tail.", "The rest of the states lies in shells that aren't named, such as most elements' outer s, or in no orbital, as between the atoms. Most metals' empty p shells aren't projected on, so their neighbours' counts and shares take in part of that weight.", "The d shell of Pu is wide enough to take in part of the neighbours' states, so its weight in the filled states and at the Fermi level can be too high.", "These states are calculated without spin–orbit coupling, which would split Au 5d.", "The remaining notes are on the crystal's structure and ground state.", "A partly filled 5f shell has several states in r²SCAN, and a calculation can end in one that is up to 0.1 eV per atom above the lowest, with another gap and another ranking of the magnetic orders. In our tests, r²SCAN's volumes for metals with moments on plutonium ran from 6% too small to 10% too large.", "The ground state's moments on plutonium are the spins alone, without the orbital moments that spin–orbit coupling brings. The real moments on plutonium, and their order, may be quite different, and in many such metals they vanish.", "DFT can miss strong correlation in the 5f bands of plutonium, so the real states at the Fermi level may be quite different.", "r²SCAN can give a metal moments that are too large, or that the real one lacks, and can choose the wrong order."], "values": {"filled_shells": {"Pu 6d": {"electrons_per_atom": 2.6, "centre_eV": -3.3, "lower_mark_eV": -5.7, "upper_mark_eV": -0.9}, "Pu 5f": {"electrons_per_atom": 5.2, "centre_eV": -1.33, "lower_mark_eV": -2.9, "upper_mark_eV": -0.3}, "Rh 4d": {"electrons_per_atom": 8.3, "centre_eV": -2.1, "lower_mark_eV": -4.2, "upper_mark_eV": -0.8}, "Pd 4d": {"electrons_per_atom": 9.3, "centre_eV": -2.91, "lower_mark_eV": -4.9, "upper_mark_eV": -1.2}, "Au 5d": {"electrons_per_atom": 9.5, "centre_eV": -4.74, "lower_mark_eV": -5.6, "upper_mark_eV": -2.3}}, "states_at_the_fermi_level_per_eV_per_atom": 0.45, "mean_states_per_eV_per_atom_in_ranges_from_the_fermi_level": {"−1.5 to 0 eV": 1.41, "−0.3 to 0 eV": 0.63, "0 to 0.3 eV": 0.52, "0 to 1.5 eV": 0.53}, "shares_at_the_fermi_level_percent": {"Pu 5f": 58, "Rh 4d": 19, "Pu 6d": 7, "Pd 4d": 3, "Au 5d": 1, "the rest": 11}, "states_at_the_fermi_level_per_eV_per_atom_of_its_element": {"Pu 6d": 0.13, "Pu 5f": 1.05, "Rh 4d": 0.35, "Pd 4d": 0.059, "Au 5d": 0.015}}, "structure": {"cell": {"a": 3.87, "b": 4.152, "c": 4.443}, "sites": [["Pu", "1a", 0, 0, 0], ["Rh", "1f", 0.5, 0.5, 0], ["Pd", "1d", 0.5, 0, 0.5], ["Au", "1g", 0, 0.5, 0.5]], "relaxed_in": "r²SCAN", "starting_structure": "a calculated one from the Alexandria database"}, "ground_state": {"method": "r²SCAN", "program": "our DFT code", "energy_above_hull_meV_per_atom": 0, "magnetic_order": "antiferromagnetic"}, "notes_on_the_results": {"notes": ["Within 1.5 eV of the Fermi level the density of states, per eV and atom and averaged over about 0.1 eV, is highest (2.48) at −0.85 eV. Within 1.5 eV of the Fermi level it is lowest (0.12) at +1.10 eV.", "The remaining notes are on the crystal's structure and ground state.", "Spin–orbit coupling takes the ground state's density of states at the Fermi level from 0.45 to 0.34 per eV per atom."]}, "run_times": {"this_property": ["Our DFT code, r²SCAN single point with density of states (8 atoms, 324 k-points, 2,176-point k-mesh for the density of states, spin-polarised): 2.2 min on 16 vCPUs (Intel Xeon)."]}}